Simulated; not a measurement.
{"formula": "La2Ru4Ge3P", "space_group": "P4mm", "property": "orbital make-up of the electronic states", "method": {"name": "r²SCAN, with Löwdin's projections of the states", "program": "our DFT code", "known_error": "In our tests on 61 crystals, our DFT code and VASP agreed within 0.05 eV on a centre and 1 point on a share nine times in ten, but another choice of orbitals often changes a share by 10 to 60% of itself, and typically moves a centre by 0.1 eV, or by 0.3 for an early metal's d and 0.7 for a metal's p."}, "notes": ["Our DFT code projects the states on free atoms' orbitals, made orthogonal by Löwdin's method, and our own script averages over energy, so counts and shares are approximate.", "A shell's centre is the mean energy of the middle 80% of its filled states, over all its element's atoms, and its marks are the means around their 10% and 90% points. Its count includes its share of the bonds, so a formally empty shell has one too.", "Energies are from the Fermi level, and states are counted down to −12 eV, or −17 for La 5d, Ge 4s, Ge 4p and P 3p. A shell may have gaps between its marks, so its centre is a mean and needn't be a level. Weight in a distant band can pull a mark far out, and the centre too.", "Densities of states are of both spins, and are converged to about 5%, except beside narrow peaks and in dips. Those at the Fermi level are averaged over about 0.1 eV, so beside a steep edge they take in its tail.", "The rest of the states lies in shells that aren't named, such as most elements' outer s, or in no orbital, as between the atoms. Most metals' empty p shells aren't projected on, so their neighbours' counts and shares take in part of that weight.", "The d shell of La is wide enough to take in part of the neighbours' states, so its weight in the filled states and at the Fermi level can be too high.", "The f shell of La is empty in the free atom, so its count is mixed in from other states, and its weight in the filled states and at the Fermi level depends much on the projection."], "structure": {"cell": {"a": 4.239, "c": 10.224}, "sites": [["La", "1a", 0, 0, 0], ["La", "1b", 0.5, 0.5, 0.4958], ["Ru", "2c", 0.5, 0, 0.2482], ["Ru", "2c", 0.5, 0, 0.7581], ["Ge", "1a", 0, 0, 0.364], ["Ge", "1a", 0, 0, 0.6351], ["Ge", "1b", 0.5, 0.5, 0.1338], ["P", "1b", 0.5, 0.5, 0.8552]], "relaxed_in": "r²SCAN", "starting_structure": "a calculated one, made by putting other elements into a structure from the Materials Project or the Crystallography Open Database and relaxing it with the learned potential PET-OMat"}, "values": {"filled_shells": {"La 5d": {"electrons_per_atom": 2.0, "centre_eV": -2.82, "lower_mark_eV": null, "upper_mark_eV": -0.5}, "La 4f": {"electrons_per_atom": 0.2, "centre_eV": -1.95, "lower_mark_eV": -5.1, "upper_mark_eV": -0.3}, "Ru 4d": {"electrons_per_atom": 7.5, "centre_eV": -2.47, "lower_mark_eV": -5.1, "upper_mark_eV": -0.8}, "Ge 4s": {"electrons_per_atom": 1.3, "centre_eV": -9.26, "lower_mark_eV": -10.2, "upper_mark_eV": -5.6}, "Ge 4p": {"electrons_per_atom": 2.7, "centre_eV": -3.44, "lower_mark_eV": -5.5, "upper_mark_eV": -1.3}, "P 3p": {"electrons_per_atom": 3.4, "centre_eV": -4.7, "lower_mark_eV": -6.0, "upper_mark_eV": -2.0}}, "states_at_the_fermi_level_per_eV_per_atom": 0.39, "mean_states_per_eV_per_atom_in_ranges_from_the_fermi_level": {"−1.5 to 0 eV": 0.76, "−0.3 to 0 eV": 0.41, "0 to 0.3 eV": 0.43, "0 to 1.5 eV": 0.54}, "shares_at_the_fermi_level_percent": {"Ru 4d": 43, "La 5d": 25, "Ge 4p": 14, "P 3p": 4, "La 4f": 3, "Ge 4s": 2, "the rest": 8}, "states_at_the_fermi_level_per_eV_per_atom_of_its_element": {"La 5d": 0.5, "La 4f": 0.068, "Ru 4d": 0.42, "Ge 4s": 0.027, "Ge 4p": 0.18, "P 3p": 0.14}}, "ground_state": {"method": "r²SCAN", "program": "our DFT code", "energy_above_hull_meV_per_atom": 3, "magnetic_order": "none"}, "notes_on_the_results": {"notes": ["Part of La 5d lies far down, among the s bands, which pull its lower mark down to −7.9 eV, so that isn't given as a value.", "Within 1.5 eV of the Fermi level the density of states, per eV and atom and averaged over about 0.1 eV, is highest (1.17) at −1.30 eV. It stays above half of that from −2.53 to −0.48 eV, which reaches beyond those 1.5 eV. Within 1.5 eV of the Fermi level it is lowest (0.29) at +0.55 eV."]}, "run_times": {"this_property": ["Our DFT code, r²SCAN single point with density of states (10 atoms, 324 k-points, 1,792-point k-mesh for the density of states): 42 s on 16 vCPUs (AMD EPYC)."]}}